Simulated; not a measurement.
{"formula": "ZnSe", "space_group": "P6_3mc", "property": "Raman spectrum", "method": {"name": "harmonic modes at Γ, from force constants, Born charges and Raman tensors by perturbation theory in r²SCAN, with Placzek's formula for a powder's areas at 532 nm and 300 K, off resonance", "program": "The DFT code for the Raman tensors for the vibrations, the Born charges and the permittivity for the crystal's structure, with our own scripts for the modes, their symmetries and their areas", "known_error": "In our tests on 40 insulators, half of 110 measured Raman lines were met within 1.4%, and nine in ten within 7%; the line of largest area was the one that is measured strongest in 8 of 10 crystals (whose spectra we took from memory), and no efficiency was set against a measured one."}, "notes": ["Strongest means of largest area. Widths aren't calculated, and a narrow line may stand taller.", "Only a few kinds of bond are examined in naming a mode's motion, so it may also stretch others.", "The remaining notes are on the crystal's structure and ground state.", "A crystal with this formula and space group has been made, but this one began from another, predicted structure, and needn't have the same arrangement of atoms.", "The gap in r²SCAN is typically 20 to 30% too narrow, by our tests."], "caution": "Some of these results are doubtful; see the notes after them.", "values": {"lines_allowed_by_symmetry": 16, "strongest_line_cm-1": 203, "strongest_line_percent_of_area": 31, "strongest_line_efficiency_1e-9_per_cm_per_sr": 8.0, "total_efficiency_1e-9_per_cm_per_sr": 26, "lines": [{"frequency_cm-1": 33, "symmetry": "E2", "area_percent_of_strongest": null, "kinetic_energy_and_motion": "Se 53%, Zn 47%"}, {"frequency_cm-1": 34, "symmetry": "E2", "area_percent_of_strongest": null, "kinetic_energy_and_motion": "Se 53%, Zn 47%"}, {"frequency_cm-1": 51, "symmetry": "E1", "area_percent_of_strongest": 3, "kinetic_energy_and_motion": "Zn 51%, Se 49%"}, {"frequency_cm-1": 51, "symmetry": "E1", "area_percent_of_strongest": 4, "kinetic_energy_and_motion": "Zn 51%, Se 49%"}, {"frequency_cm-1": 55, "symmetry": "E2", "area_percent_of_strongest": "<1", "kinetic_energy_and_motion": "Zn 52%, Se 48%"}, {"frequency_cm-1": 142, "symmetry": "A1", "area_percent_of_strongest": 1, "kinetic_energy_and_motion": "Zn 53%, Se 47%"}, {"frequency_cm-1": 143, "symmetry": "A1", "area_percent_of_strongest": 29, "kinetic_energy_and_motion": "Zn 53%, Se 47%"}, {"frequency_cm-1": 203, "symmetry": "E2", "area_percent_of_strongest": 100, "kinetic_energy_and_motion": "Zn 52%, Se 48%; stretches Zn–Se"}, {"frequency_cm-1": 203, "symmetry": "E1", "area_percent_of_strongest": 2, "kinetic_energy_and_motion": "Se 50%, Zn 50%; stretches Zn–Se"}, {"frequency_cm-1": 204, "symmetry": "A1", "area_percent_of_strongest": 54, "kinetic_energy_and_motion": "Zn 55%, Se 45%; stretches Zn–Se"}, {"frequency_cm-1": 205, "symmetry": "E2", "area_percent_of_strongest": 10, "kinetic_energy_and_motion": "Zn 52%, Se 48%; stretches Zn–Se"}, {"frequency_cm-1": 205, "symmetry": "E1", "area_percent_of_strongest": 60, "kinetic_energy_and_motion": "Zn 54%, Se 46%; stretches Zn–Se"}, {"frequency_cm-1": 206, "symmetry": "E1", "area_percent_of_strongest": 2, "kinetic_energy_and_motion": "Se 51%, Zn 49%; stretches Zn–Se"}, {"frequency_cm-1": 206, "symmetry": "E2", "area_percent_of_strongest": "<1", "kinetic_energy_and_motion": "Se 51%, Zn 49%; stretches Zn–Se"}, {"frequency_cm-1": 227, "symmetry": "A1", "area_percent_of_strongest": 49, "kinetic_energy_and_motion": "Se 53%, Zn 47%; stretches Zn–Se"}, {"frequency_cm-1": 228, "symmetry": "A1", "area_percent_of_strongest": 6, "kinetic_energy_and_motion": "Se 53%, Zn 47%; stretches Zn–Se"}], "optical_modes_by_where_symmetry_allows_them": {"Raman": "6E2", "Raman and infrared": "5A1 + 5E1", "neither Raman nor infrared": "6B1"}, "mean_electronic_permittivity": 6.37}, "measured": ["Measured on ZnSe (phase not stated): electronic permittivity 5.9 (optical dielectric constant).", "Measured on ZnSe (F-43m): electronic permittivity 6.2."], "structure": {"cell": {"a": 4.005, "c": 19.65}, "sites": [["Zn", "2a", 0, 0, 0], ["Zn", "2b", "1/3", "2/3", 0.1669], ["Zn", "2b", "1/3", "2/3", 0.8333], ["Se", "2a", 0, 0, 0.1251], ["Se", "2b", "1/3", "2/3", 0.2917], ["Se", "2b", "1/3", "2/3", 0.9581]], "relaxed_in": "r²SCAN", "starting_structure": "a calculated one from the Alexandria database"}, "ground_state": {"method": "r²SCAN", "program": "dft", "energy_above_hull_meV_per_atom": 0, "magnetic_order": "none"}, "notes_on_the_results": {"notes": ["Its lines under 50 cm⁻¹ aren't counted among the strongest, in the shares or in the efficiencies. They lie close to the laser's own line, and their areas go nearly as the inverse square of an unsure frequency. As calculated, and in percent of the strongest line above 50 cm⁻¹, those areas are 8 at 33 and 91 at 34 cm⁻¹.", "A spectrum might not resolve the strongest and the lines at 202.6 and 203.8 cm⁻¹. As one line, they would have an efficiency of 12.4 × 10⁻⁹ per cm and steradian, but only vibrations that symmetry makes equal count as one line here.", "For the three strongest lines above 50 cm⁻¹, the sites with at least 15% of the kinetic energy are: Zn2 (30%), Se1 (26%), Se3 (17%) and Zn1 (15%) in the E2 line at 203 cm⁻¹; Zn1 (26%), Se3 (23%), Zn3 (20%) and Se2 (16%) in the E1 line at 205 cm⁻¹; Zn1 (20%), Zn2 (18%), Zn3 (16%), Se1 (16%) and Se3 (15%) in the A1 line at 204 cm⁻¹. An element's sites are numbered in the structure's order.", "With a least direct gap of only 1.88 eV in r²SCAN, the Raman strengths are rough, and in our test a gap of 1.2 eV gave ZnO the wrong strongest line. They grow fast as a gap narrows, so any error in the gap shows in them, and a laser of 2.33 eV that is near the real gap, or above it, gives other strengths, by resonance.", "Polar modes are given at their transverse frequencies, with only the Raman area that is scattered within about 15 cm⁻¹ of those. Their longitudinal and oblique waves scatter at other frequencies, up to 249 cm⁻¹, and are left out of the lines, the total and the shares.", "A separate calculation of its harmonic spectrum, by frozen waves, found no imaginary mode at its own wavevectors.", "The structure was relaxed with older ones. The vibrations, the Born charges and the permittivity have the older ones too."]}, "run_times": {"this_property": ["r²SCAN DFPT Γ-point phonons, permittivity and Born charges with their ground state (12 atoms, 98 k-points, 200-point k-mesh for the density and further k-points of its own for the field's response): 82 s on 16 vCPUs (AMD EPYC).", "r²SCAN DFPT Raman tensors and χ⁽²⁾ with their ground state (12 atoms, 72 k-points, further k-points of its own for the field's response): 6.5 min on 16 vCPUs (Intel Xeon).", "Together these used 2.1 vCPU-hours."]}}